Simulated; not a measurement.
{"material": "A free film of polar orthorhombic (Pca2₁) ZrO2 with (100) faces, 6 layers of cations thick, in a 1×2 cell, at its crystal's own lattice, bare, doped with 1 × (1 Y for Zr and 1 interstitial H) in the cell", "series": ["A free film of polar orthorhombic (Pca2₁) ZrO2 with (100) faces, 6 layers of cations thick, in a 1×2 cell, at its crystal's own lattice, bare, doped with 1 × (a dopant's neutral group) in the cell. What changes is the dopant.", "A free film of ZrO2, 6 layers of cations thick, with 4 in each, at its crystal's own lattice, doped with 1 × (1 Y for Zr and 1 interstitial H) in the cell. What changes is the phase and its face.", "A free film of a compound in the phase polar orthorhombic (Pca2₁) with (100) faces, 6 layers of cations thick, in a 1×2 cell, at its crystal's own lattice, bare, doped with 1 × (1 Y for the host's cation and 1 interstitial H) in the cell. What changes is the compound."], "method": "Plane-wave PAW DFT in VASP 6.6.1, with static nuclei and a 600 eV cutoff, on a neutral periodic film of Zr23YO48H with 14 Å of vacuum and a dipole correction. It was cut from the crystal's r²SCAN+rVV10 structure (indexed on a cell of 5.273, 5.062 and 5.085 Å at 90.0°, 90.0° and 90.0°), with a face of 5.062 × 10.169 Å at 90.0°. Energies are on a 2×1 k-mesh that is shifted off Γ. Levels are on a 2×1 one with Γ, which can miss a band's edge, and so are HSE06's energies, as differences from r²SCAN+rVV10's. One-shot HSE06 is HSE06's energy and levels on r²SCAN+rVV10's orbitals, without self-consistency. There is no vibrational energy, substrate or electrode. The cell has 24 cation sites, 4 in each layer, so the dopants aren't dilute. At each depth the learned potential PET-MAD, with an electrostatic term of ours, searched their sites and surroundings, from the undoped film's r²SCAN+rVV10 structure. The dopants stay in the named layers of cations, or for an anion beside them, and anything that only balances their charge may lie about a layer further. The middle is only 2 layers under a face's, so it isn't the bulk. It is both central layers, which dopants may share, so the sign of the vacuum's step there can depend on which the search took. r²SCAN+rVV10 relaxed the lowest few, with every atom free and steps from PET-MAD, and the other functionals' values are single points on the lowest that keeps the phase, or failing that the lowest. Any in which an added atom has moved well over a layer from its depth is passed over. For the solution energy the undoped film takes up 1 cation of bixbyite Y2O3 and 0.5 H2O and gives off 1 cation of monoclinic ZrO2, with molecules as free ones at 0 K. By our own mark, a doped film keeps its phase if the bonds of the half of its cations that lie furthest from the dopants are, as vectors, within 0.16 Å of the undoped film's on average.", "known_errors": ["r²SCAN+rVV10's segregation energies, against 4 estimated from annealed surfaces (Y in ZrO2 and Al2O3, Ca in MgO and Mg in Al2O3): 143% off on average (our mark is 50%), and 3 are too large in size; 4 of 4 have the right sign. This missed our marks. Their trends across dopants, and the solution energies, are unchecked.", "The crystals' ionisation energies in HSE06, one-shot or self-consistent, against 9 from photoemission on oxides and GaN: 7% off on average (our mark is 10%), and 3 are too large in size; the changes between them are 71% off (mark 50%), and 24 of 27 go the right way. This missed our marks.", "A search with twice the effort, from another seed, found a lower form, by over 0.05 eV a cell, in 3 of 35 of the dopants' depths that keep their phase. The largest gain was 1.05 eV a cell, or 70% of their mean solution energy.", "In PBEsol, Quantum ESPRESSO's energies for each area differ from VASP's by 1.1% on average, in 82 of our bare films.", "On average over the 319 of our bare ZrO2 films that had both, one-shot HSE06 differs from self-consistent HSE06 by 0.2% in the energy for each area, +0.05 eV (+0.6%) in the ionisation energy and +0.12 eV (+2.4%) in the gap.", "A dopant's own empty level may be further off. One-shot gaps are wider than self-consistent ones by 10% in TiO2, 32% in CeO2, and within 5% of them in our other compounds that had both.", "A doped film often has several nearly tied forms, and which is lowest can change the vacuum's step by 1 eV, or as much as its whole size."], "doubts": ["Some of these results are doubtful; see the notes after them."], "thickness_at_the_crystal's_density_nm": 1.58, "segregation_energy_eV_per_Y": {"about": "The film's energy with the dopants there, over that with them in its middle.", "in the top layer": {"r²SCAN+rVV10": -1.544, "r²SCAN": -1.52, "PBEsol": -1.417, "LDA": -1.448, "one-shot HSE06": -1.607, "methods_agree_on_the_sign": "yes"}, "in the second layer": {"r²SCAN+rVV10": -0.399, "r²SCAN": -0.391, "PBEsol": -0.448, "LDA": -0.514, "one-shot HSE06": -0.473, "methods_agree_on_the_sign": "yes"}}, "about_the_edges": "Against the vacuum beside each face. The film's own edges are its last filled and first empty levels, wherever in the film they lie.", "the_undoped_film's_own_edges_eV": {"r²SCAN+rVV10": {"top": {"ionisation_energy": 7.57, "electron_affinity": 3.57}, "bottom": {"ionisation_energy": 7.57, "electron_affinity": 3.57}, "gap": 4.01}, "one-shot HSE06": {"top": {"ionisation_energy": 8.34, "electron_affinity": 3.12}, "bottom": {"ionisation_energy": 8.34, "electron_affinity": 3.12}, "gap": 5.21}}, "about_the_sites": "Coordinations are Hoppe's effective ones, with their weighted bond lengths, and charges are Bader's.", "with_the_dopants": {"in the top layer": {"search": "PET-MAD relaxed 575 starts, of which 56 left the phase, and r²SCAN+rVV10 relaxed 4. Of PET-MAD's starts, 3 came from the forms that like dopants or hosts take. The others ended -0.14 (out of the phase), +0.00 and +0.00 eV from this one.", "r²SCAN+rVV10_change_in_the_bonds_far_from_them_A": 0.01, "that_change_in_each_layer_from_the_top_A": [0.17, 0.07, 0.02, 0.01, 0.01, 0.0], "solution_energy_eV_per_Y": {"r²SCAN+rVV10": -1.362, "r²SCAN": -1.235, "PBEsol": -1.235, "LDA": -1.548, "one-shot HSE06": -1.222, "methods_agree_on_the_sign": "yes"}, "change_from_the_undoped_film_in_the_top's_vacuum_over_the_bottom's_eV": {"r²SCAN+rVV10": -1.12, "r²SCAN": -1.12, "PBEsol": -1.1, "LDA": -1.12}, "the_film's_own_edges_eV": {"r²SCAN+rVV10": {"top": {"ionisation_energy": 6.46, "electron_affinity": 2.45}, "bottom": {"ionisation_energy": 7.58, "electron_affinity": 3.57}, "gap": 4.01}, "one-shot HSE06": {"top": {"ionisation_energy": 7.23, "electron_affinity": 2.01}, "bottom": {"ionisation_energy": 8.35, "electron_affinity": 3.13}, "gap": 5.22}}, "r²SCAN+rVV10_sites": [{"what": "Y", "depth_under_the_top_layer_A": -0.22, "coordination": 4.2, "bond_A": 2.182, "bader_charge_e": 2.24}, {"what": "H", "depth_under_the_top_layer_A": -2.15, "distances_to_those_before_A": [3.01]}]}, "in the second layer": {"search": "PET-MAD relaxed 610 starts, of which 96 left the phase, and r²SCAN+rVV10 relaxed 3. Of PET-MAD's starts, 9 came from the forms that like dopants or hosts take. The others ended -0.88 (with the H out of this depth) and -0.65 (with the H out of this depth) eV from this one.", "r²SCAN+rVV10_change_in_the_bonds_far_from_them_A": 0.01, "that_change_in_each_layer_from_the_top_A": [0.25, 0.16, 0.06, 0.01, 0.01, 0.01], "solution_energy_eV_per_Y": {"r²SCAN+rVV10": -0.217, "r²SCAN": -0.105, "PBEsol": -0.266, "LDA": -0.614, "one-shot HSE06": -0.089, "methods_agree_on_the_sign": "yes"}, "change_from_the_undoped_film_in_the_top's_vacuum_over_the_bottom's_eV": {"r²SCAN+rVV10": -0.58, "r²SCAN": -0.58, "PBEsol": -0.53, "LDA": -0.52}, "the_film's_own_edges_eV": {"r²SCAN+rVV10": {"top": {"ionisation_energy": 7.0, "electron_affinity": 3.51}, "bottom": {"ionisation_energy": 7.58, "electron_affinity": 4.09}, "gap": 3.49}, "one-shot HSE06": {"top": {"ionisation_energy": 7.76, "electron_affinity": 3.07}, "bottom": {"ionisation_energy": 8.35, "electron_affinity": 3.65}, "gap": 4.7}}, "r²SCAN+rVV10_sites": [{"what": "Y", "depth_under_the_top_layer_A": 2.7, "coordination": 7.1, "bond_A": 2.291, "bader_charge_e": 2.25}, {"what": "H", "depth_under_the_top_layer_A": 0.31, "distances_to_those_before_A": [4.81]}]}, "in the middle": {"search": "PET-MAD relaxed 575 starts, of which 139 left the phase, and r²SCAN+rVV10 relaxed 4. Of PET-MAD's starts, 3 came from the forms that like dopants or hosts take. The others ended -0.11 (out of the phase), +0.01 and +0.02 eV from this one.", "r²SCAN+rVV10_change_in_the_bonds_far_from_them_A": 0.04, "that_change_in_each_layer_from_the_top_A": [0.02, 0.06, 0.12, 0.14, 0.06, 0.03], "solution_energy_eV_per_Y": {"r²SCAN+rVV10": 0.182, "r²SCAN": 0.286, "PBEsol": 0.183, "LDA": -0.1, "one-shot HSE06": 0.384, "methods_agree_on_the_sign": "no"}, "change_from_the_undoped_film_in_the_top's_vacuum_over_the_bottom's_eV": {"r²SCAN+rVV10": 0.35, "r²SCAN": 0.35, "PBEsol": 0.33, "LDA": 0.34}, "the_film's_own_edges_eV": {"r²SCAN+rVV10": {"top": {"ionisation_energy": 7.58, "electron_affinity": 3.91}, "bottom": {"ionisation_energy": 7.22, "electron_affinity": 3.55}, "gap": 3.67}, "one-shot HSE06": {"top": {"ionisation_energy": 8.35, "electron_affinity": 3.47}, "bottom": {"ionisation_energy": 7.99, "electron_affinity": 3.11}, "gap": 4.88}}, "r²SCAN+rVV10_sites": [{"what": "Y", "depth_under_the_top_layer_A": 5.42, "coordination": 6.7, "bond_A": 2.27, "bader_charge_e": 2.25}, {"what": "H", "depth_under_the_top_layer_A": 8.13, "distances_to_those_before_A": [2.78]}]}}, "r²SCAN+rVV10_structure_with_the_dopants_in_the_top_layer": {"cell_A": [[5.062, 0.0, 0.0], [0.0, 10.169, 0.0], [0.0, 0.0, 30.4]], "fractional_positions": {"H": "0.5059 0.9541 0.7703", "O": "0.5096 0.9764 0.7396; 0.9330 0.2650 0.7332; 0.4619 0.4952 0.7331; 0.0130 0.7616 0.7298; 0.9411 0.5304 0.6739; 0.9582 0.0223 0.6730; 0.4873 0.7457 0.6658; 0.4738 0.2525 0.6634; 0.4843 0.9949 0.6501; 0.4613 0.5024 0.6465; 0.9597 0.2805 0.6411; 0.9699 0.7752 0.6398; 0.0527 0.0404 0.5873; 0.0476 0.5353 0.5864; 0.5251 0.7490 0.5759; 0.5310 0.2469 0.5749; 0.5266 0.9975 0.5633; 0.5262 0.4980 0.5621; 0.0503 0.7905 0.5513; 0.0541 0.2900 0.5506; 0.9390 0.0422 0.5004; 0.9397 0.5421 0.4999; 0.4660 0.7474 0.4878; 0.4658 0.2474 0.4873; 0.4663 0.9973 0.4760; 0.4667 0.4973 0.4756; 0.9396 0.7921 0.4635; 0.9393 0.2921 0.4632; 0.0521 0.0409 0.4128; 0.0509 0.5407 0.4125; 0.5256 0.7477 0.4010; 0.5264 0.2476 0.4008; 0.5242 0.9972 0.3875; 0.5234 0.4973 0.3872; 0.0503 0.7888 0.3765; 0.0508 0.2887 0.3763; 0.9542 0.0319 0.3243; 0.9542 0.5318 0.3241; 0.4768 0.7475 0.3155; 0.4767 0.2475 0.3154; 0.4778 0.9966 0.2963; 0.4778 0.4965 0.2961; 0.9589 0.7754 0.2894; 0.9585 0.2756 0.2892; 0.9975 0.0083 0.2348; 0.9976 0.5084 0.2347; 0.4890 0.7450 0.2297; 0.4887 0.2446 0.2297", "Y": "0.2337 0.1357 0.7067", "Zr": "0.2468 0.6220 0.7001; 0.7194 0.3807 0.6971; 0.7628 0.8673 0.6944; 0.7350 0.1222 0.6185; 0.7336 0.6194 0.6156; 0.2641 0.8772 0.6089; 0.2596 0.3681 0.6080; 0.2579 0.6215 0.5302; 0.2617 0.1207 0.5299; 0.7337 0.8715 0.5208; 0.7340 0.3712 0.5205; 0.7330 0.1217 0.4428; 0.7329 0.6217 0.4427; 0.2603 0.8711 0.4335; 0.2606 0.3712 0.4333; 0.2575 0.1228 0.3548; 0.2566 0.6229 0.3548; 0.7360 0.8717 0.3464; 0.7361 0.3717 0.3463; 0.7381 0.1261 0.2652; 0.7384 0.6261 0.2651; 0.2520 0.8709 0.2605; 0.2520 0.3709 0.2603"}}, "notes_on_the_results": {"doubts": ["The film with the dopants in the top layer is only metastable. Another, in which the bonds far from them change by 0.30 Å, lies 0.14 eV a cell lower in r²SCAN+rVV10. No barrier towards the lower film was calculated, so this one may only rest on a shoulder on the way there.", "Another start with the dopants in the second layer ended 0.88 eV a cell lower in r²SCAN+rVV10, but isn't counted, since the H moved well over a layer from that depth.", "The film with the dopants in the middle is only metastable. Another, in which the bonds far from them change by 0.29 Å, lies 0.11 eV a cell lower in r²SCAN+rVV10. No barrier towards the lower film was calculated, so this one may only rest on a shoulder on the way there.", "With the dopants in the second layer, the H has ended at the top face, so the values there include its own segregation.", "The undoped film may have such a lower form too, whether or not its own record has found one, so this doesn't show that the dopants cause it."]}, "run_times": ["a crystal's r²SCAN+rVV10 relaxation in VASP, with steps from PET-MAD, 10 runs (12 to 24 atoms): 274 to 1,537 s each on 16 vCPUs (AMD EPYC, Intel Xeon).", "a search of the faces with the learned potential PET-MAD, 4 runs (36 to 72 atoms): 157 to 364 s each on 16 vCPUs (AMD EPYC, Intel Xeon).", "a film's r²SCAN+rVV10 relaxation in VASP, with steps from PET-MAD, 18 runs (36 to 73 atoms): 689 to 2,184 s each on 16 vCPUs (AMD EPYC, Intel Xeon).", "a crystal's r²SCAN+rVV10 relaxation in VASP, with steps from PET-MAD, 2 runs (12 atoms): 330 to 446 s each on 8 vCPUs (Intel Xeon).", "a search of the dopants' sites with the learned potential PET-MAD, 12 runs (73 atoms): 233 to 474 s each on 32 vCPUs (AMD EPYC, Intel Xeon).", "a search of the dopants' sites with the learned potential PET-MAD, 4 runs (73 atoms): 74 to 121 s each on 8 vCPUs (AMD EPYC, Intel Xeon).", "a film's single points in VASP, in r²SCAN+rVV10, r²SCAN, PBEsol and the LDA, with Bader's charges by critic2, 4 runs (72 to 73 atoms): 1,457 to 2,664 s each on 16 vCPUs (AMD EPYC, Intel Xeon).", "a film's one-shot HSE06 single point in VASP, after one in r²SCAN+rVV10, 4 runs (72 to 73 atoms): 1,222 to 1,791 s each on 16 vCPUs (AMD EPYC, Intel Xeon).", "a crystal's single points in VASP, in r²SCAN+rVV10, r²SCAN, PBEsol and the LDA, with Bader's charges by critic2 (24 atoms): 497 s on 8 vCPUs (AMD EPYC).", "a crystal's one-shot HSE06 single point in VASP, after one in r²SCAN+rVV10, 2 runs (24 to 40 atoms): 267 to 751 s each on 16 vCPUs (AMD EPYC).", "a crystal's r²SCAN+rVV10 relaxation in VASP, with steps from PET-MAD (40 atoms): 1,171 s on 32 vCPUs (AMD EPYC).", "a crystal's single points in VASP, in r²SCAN+rVV10, r²SCAN, PBEsol and the LDA, with Bader's charges by critic2 (40 atoms): 1,337 s on 32 vCPUs (AMD EPYC).", "a crystal's single points in VASP, in r²SCAN+rVV10, r²SCAN, PBEsol and the LDA, with Bader's charges by critic2 (12 atoms): 179 s on 16 vCPUs (AMD EPYC).", "a crystal's one-shot HSE06 single point in VASP, after one in r²SCAN+rVV10 (12 atoms): 197 s on 8 vCPUs (AMD EPYC).", "a molecule's r²SCAN+rVV10 relaxation in VASP, and its single points in the other functionals (3 atoms): 457 s on 16 vCPUs (AMD EPYC)."]}